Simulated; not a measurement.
{"series": "A free film of tetragonal (P4₂/nmc) HfO2 with (110) faces, with its lattice free, bare", "what_changes": "the thickness", "about": "These values are gathered from the members' own records, and the series may have further members that aren't given here. A pair of members is compared in the methods that have both. The methods disagree on it if two put it in opposite orders, each by more than any stated margin, and it's otherwise too close to tell if one is within that margin. Signs are counted likewise. A percentage is null where the mean size is within the margin. Agreement between methods doesn't show that they're right.", "quantities": [{"quantity": "the mean surface energy of its two faces, in J/m²", "methods_and_checks": ["Single points, in VASP unless another code is named, on r²SCAN+rVV10 structures that the learned potential PET-MAD searched, at 0 K with static nuclei. One-shot HSE06 is HSE06's energy and levels on r²SCAN+rVV10's orbitals, without self-consistency. r²SCAN+rVV10's bare surface energies, as means over Wulff shapes, against 17 measured on oxides, nearly all by calorimetry on powders: 28% off on average (our mark is 25%), and 7 are too large in size; the changes between them are 79% off (mark 50%), and 37 of 49 go the right way. This missed our marks. The measurements disagree too: monoclinic ZrO2 has 3.45 J/m² by its heat of solution (Radha et al., 2009), and 1.93 by that of adsorbing water (Drazin and Castro, 2015). r²SCAN+rVV10's shifts of the outer atoms, against 18 from diffraction on TiO2, Al2O3, MgO and ZnO: 64% off on average (our mark is 40%), and 12 are too large in size; 16 of 18 have the right sign. This missed our marks. A search with twice the effort, from another seed, found a lower form, by over 0.02 J/m², in 0 of 40 bare films that keep their phase. The largest gain was 0.00 J/m², or 0% of their mean surface energy. The records give the forms so found, but a film with no such start may have missed as much."], "members": [{"member": "2 layers", "note": "It has left its phase, as it was cut."}, {"member": "4 layers", "note": "It keeps its phase only while its symmetry is held. It isn't the lowest form, as even at the crystal's own lattice a film that we count as having left this phase lies 0.75 J/m² lower in r²SCAN+rVV10.", "r²SCAN+rVV10": 2.43, "r²SCAN": 2.176, "PBEsol": 2.061, "LDA": 2.306, "one-shot HSE06": 2.025, "HSE06": 2.02}, {"member": "6 layers", "note": "It isn't the lowest form, as even at the crystal's own lattice a film that we count as having left this phase lies 0.61 J/m² lower in r²SCAN+rVV10.", "r²SCAN+rVV10": 2.189, "r²SCAN": 1.933, "PBEsol": 1.83, "LDA": 2.067, "one-shot HSE06": 1.779, "HSE06": 1.774}, {"member": "8 layers", "note": "It isn't the lowest form, as even at the crystal's own lattice a film that we count as having left this phase lies 0.62 J/m² lower in r²SCAN+rVV10.", "r²SCAN+rVV10": 2.071, "r²SCAN": 1.812, "PBEsol": 1.718, "LDA": 1.96, "one-shot HSE06": 1.654, "HSE06": 1.65}], "agreement": {"margin": 0.02, "all methods": {"on_each_member's_sign": {"agree": 3, "disagree": 0}, "on_each_pair's_order": {"agree": 3, "disagree": 0}}, "r²SCAN against r²SCAN+rVV10": {"on_each_member's_sign": {"agree": 3, "disagree": 0}, "on_each_pair's_order": {"agree": 3, "disagree": 0}, "mean_difference": -0.256, "mean_absolute_difference_as_percent_of_the_mean_size": 11.5, "mean_absolute_difference_in_changes_between_members_as_percent_of_their_mean_size": 1.4}, "PBEsol against r²SCAN+rVV10": {"on_each_member's_sign": {"agree": 3, "disagree": 0}, "on_each_pair's_order": {"agree": 3, "disagree": 0}, "mean_difference": -0.36, "mean_absolute_difference_as_percent_of_the_mean_size": 16.2, "mean_absolute_difference_in_changes_between_members_as_percent_of_their_mean_size": 4.5}, "LDA against r²SCAN+rVV10": {"on_each_member's_sign": {"agree": 3, "disagree": 0}, "on_each_pair's_order": {"agree": 3, "disagree": 0}, "mean_difference": -0.119, "mean_absolute_difference_as_percent_of_the_mean_size": 5.3, "mean_absolute_difference_in_changes_between_members_as_percent_of_their_mean_size": 3.6}, "one-shot HSE06 against r²SCAN+rVV10": {"on_each_member's_sign": {"agree": 3, "disagree": 0}, "on_each_pair's_order": {"agree": 3, "disagree": 0}, "mean_difference": -0.411, "mean_absolute_difference_as_percent_of_the_mean_size": 18.4, "mean_absolute_difference_in_changes_between_members_as_percent_of_their_mean_size": 3.3}, "HSE06 against r²SCAN+rVV10": {"on_each_member's_sign": {"agree": 3, "disagree": 0}, "on_each_pair's_order": {"agree": 3, "disagree": 0}, "mean_difference": -0.415, "mean_absolute_difference_as_percent_of_the_mean_size": 18.6, "mean_absolute_difference_in_changes_between_members_as_percent_of_their_mean_size": 3.1}}}, {"quantity": "the film's energy over the compound's usual crystal, in meV per cation", "methods_and_checks": ["Single points, in VASP unless another code is named, on r²SCAN+rVV10 structures that the learned potential PET-MAD searched, at 0 K with static nuclei. One-shot HSE06 is HSE06's energy and levels on r²SCAN+rVV10's orbitals, without self-consistency. r²SCAN+rVV10's bare surface energies, as means over Wulff shapes, against 17 measured on oxides, nearly all by calorimetry on powders: 28% off on average (our mark is 25%), and 7 are too large in size; the changes between them are 79% off (mark 50%), and 37 of 49 go the right way. This missed our marks. The measurements disagree too: monoclinic ZrO2 has 3.45 J/m² by its heat of solution (Radha et al., 2009), and 1.93 by that of adsorbing water (Drazin and Castro, 2015). r²SCAN+rVV10's shifts of the outer atoms, against 18 from diffraction on TiO2, Al2O3, MgO and ZnO: 64% off on average (our mark is 40%), and 12 are too large in size; 16 of 18 have the right sign. This missed our marks. A search with twice the effort, from another seed, found a lower form, by over 0.02 J/m², in 0 of 40 bare films that keep their phase. The largest gain was 0.00 J/m², or 0% of their mean surface energy. The records give the forms so found, but a film with no such start may have missed as much."], "members": [{"member": "2 layers", "note": "It has left its phase, as it was cut.", "r²SCAN+rVV10": 929.3, "r²SCAN": 749.0, "PBEsol": 699.1, "LDA": 885.3, "one-shot HSE06": 620.5, "HSE06": 619.7}, {"member": "4 layers", "note": "It keeps its phase only while its symmetry is held. It isn't the lowest form, as even at the crystal's own lattice a film that we count as having left this phase lies 0.75 J/m² lower in r²SCAN+rVV10.", "r²SCAN+rVV10": 1113.8, "r²SCAN": 1030.3, "PBEsol": 971.2, "LDA": 1050.2, "one-shot HSE06": 977.2, "HSE06": 974.2}, {"member": "6 layers", "note": "It isn't the lowest form, as even at the crystal's own lattice a film that we count as having left this phase lies 0.61 J/m² lower in r²SCAN+rVV10.", "r²SCAN+rVV10": 719.8, "r²SCAN": 670.5, "PBEsol": 629.7, "LDA": 673.6, "one-shot HSE06": 636.7, "HSE06": 634.6}, {"member": "8 layers", "note": "It isn't the lowest form, as even at the crystal's own lattice a film that we count as having left this phase lies 0.62 J/m² lower in r²SCAN+rVV10.", "r²SCAN+rVV10": 548.0, "r²SCAN": 515.2, "PBEsol": 483.4, "LDA": 512.1, "one-shot HSE06": 491.1, "HSE06": 489.4}], "agreement": {"margin": 8.0, "all methods": {"on_each_member's_sign": {"agree": 4, "disagree": 0}, "on_each_pair's_order": {"agree": 5, "disagree": 1}}, "r²SCAN against r²SCAN+rVV10": {"on_each_member's_sign": {"agree": 4, "disagree": 0}, "on_each_pair's_order": {"agree": 6, "disagree": 0}, "mean_difference": -86.5, "mean_absolute_difference_as_percent_of_the_mean_size": 10.4, "mean_absolute_difference_in_changes_between_members_as_percent_of_their_mean_size": 25.0}, "PBEsol against r²SCAN+rVV10": {"on_each_member's_sign": {"agree": 4, "disagree": 0}, "on_each_pair's_order": {"agree": 6, "disagree": 0}, "mean_difference": -132.0, "mean_absolute_difference_as_percent_of_the_mean_size": 15.9, "mean_absolute_difference_in_changes_between_members_as_percent_of_their_mean_size": 28.8}, "LDA against r²SCAN+rVV10": {"on_each_member's_sign": {"agree": 4, "disagree": 0}, "on_each_pair's_order": {"agree": 6, "disagree": 0}, "mean_difference": -47.4, "mean_absolute_difference_as_percent_of_the_mean_size": 5.7, "mean_absolute_difference_in_changes_between_members_as_percent_of_their_mean_size": 4.5}, "one-shot HSE06 against r²SCAN+rVV10": {"on_each_member's_sign": {"agree": 4, "disagree": 0}, "on_each_pair's_order": {"agree": 5, "disagree": 1}, "mean_difference": -146.0, "mean_absolute_difference_as_percent_of_the_mean_size": 17.7, "mean_absolute_difference_in_changes_between_members_as_percent_of_their_mean_size": 42.4}, "HSE06 against r²SCAN+rVV10": {"on_each_member's_sign": {"agree": 4, "disagree": 0}, "on_each_pair's_order": {"agree": 5, "disagree": 1}, "mean_difference": -148.0, "mean_absolute_difference_as_percent_of_the_mean_size": 17.9, "mean_absolute_difference_in_changes_between_members_as_percent_of_their_mean_size": 42.3}}}, {"quantity": "the film's gap, in eV", "methods_and_checks": ["Single points, in VASP unless another code is named, on r²SCAN+rVV10 structures that the learned potential PET-MAD searched, at 0 K with static nuclei. One-shot HSE06 is HSE06's energy and levels on r²SCAN+rVV10's orbitals, without self-consistency. The crystals' ionisation energies in HSE06, one-shot or self-consistent, against 9 from photoemission on oxides and GaN: 7% off on average (our mark is 10%), and 3 are too large in size; the changes between them are 71% off (mark 50%), and 24 of 27 go the right way. This missed our marks. A search with twice the effort, from another seed, found a lower form, by over 0.02 J/m², in 0 of 40 bare films that keep their phase. The largest gain was 0.00 J/m², or 0% of their mean surface energy. The records give the forms so found, but a film with no such start may have missed as much. One-shot gaps are wider than self-consistent ones by 10% in TiO2, 32% in CeO2, and within 5% of them in our other compounds that had both."], "members": [{"member": "2 layers", "note": "It has left its phase, as it was cut.", "r²SCAN+rVV10": 5.6, "one-shot HSE06": 6.9, "HSE06": 6.78}, {"member": "4 layers", "note": "It keeps its phase only while its symmetry is held. It isn't the lowest form, as even at the crystal's own lattice a film that we count as having left this phase lies 0.75 J/m² lower in r²SCAN+rVV10.", "r²SCAN+rVV10": 3.69, "one-shot HSE06": 4.86, "HSE06": 4.75}, {"member": "6 layers", "note": "It isn't the lowest form, as even at the crystal's own lattice a film that we count as having left this phase lies 0.61 J/m² lower in r²SCAN+rVV10.", "r²SCAN+rVV10": 4.07, "one-shot HSE06": 5.34, "HSE06": 5.23}, {"member": "8 layers", "note": "It isn't the lowest form, as even at the crystal's own lattice a film that we count as having left this phase lies 0.62 J/m² lower in r²SCAN+rVV10.", "r²SCAN+rVV10": 4.16, "one-shot HSE06": 5.43, "HSE06": 5.31}], "agreement": {"margin": 0.05, "all methods": {"on_each_member's_sign": {"agree": 4, "disagree": 0}, "on_each_pair's_order": {"agree": 6, "disagree": 0}}, "one-shot HSE06 against r²SCAN+rVV10": {"on_each_member's_sign": {"agree": 4, "disagree": 0}, "on_each_pair's_order": {"agree": 6, "disagree": 0}, "mean_difference": 1.25, "mean_absolute_difference_as_percent_of_the_mean_size": 28.6, "mean_absolute_difference_in_changes_between_members_as_percent_of_their_mean_size": 6.7}, "HSE06 against r²SCAN+rVV10": {"on_each_member's_sign": {"agree": 4, "disagree": 0}, "on_each_pair's_order": {"agree": 6, "disagree": 0}, "mean_difference": 1.14, "mean_absolute_difference_as_percent_of_the_mean_size": 26.0, "mean_absolute_difference_in_changes_between_members_as_percent_of_their_mean_size": 6.4}}}, {"quantity": "the crystal's ionisation energy through the film's faces, as their mean, in eV", "methods_and_checks": ["Single points, in VASP unless another code is named, on r²SCAN+rVV10 structures that the learned potential PET-MAD searched, at 0 K with static nuclei. One-shot HSE06 is HSE06's energy and levels on r²SCAN+rVV10's orbitals, without self-consistency. The crystals' ionisation energies in HSE06, one-shot or self-consistent, against 9 from photoemission on oxides and GaN: 7% off on average (our mark is 10%), and 3 are too large in size; the changes between them are 71% off (mark 50%), and 24 of 27 go the right way. This missed our marks. A search with twice the effort, from another seed, found a lower form, by over 0.02 J/m², in 0 of 40 bare films that keep their phase. The largest gain was 0.00 J/m², or 0% of their mean surface energy. The records give the forms so found, but a film with no such start may have missed as much. One-shot gaps are wider than self-consistent ones by 10% in TiO2, 32% in CeO2, and within 5% of them in our other compounds that had both."], "members": [{"member": "2 layers", "note": "It has left its phase, as it was cut."}, {"member": "4 layers", "note": "It keeps its phase only while its symmetry is held. It isn't the lowest form, as even at the crystal's own lattice a film that we count as having left this phase lies 0.75 J/m² lower in r²SCAN+rVV10.", "r²SCAN+rVV10": 8.44, "one-shot HSE06": 9.15, "HSE06": 9.19}, {"member": "6 layers", "note": "It isn't the lowest form, as even at the crystal's own lattice a film that we count as having left this phase lies 0.61 J/m² lower in r²SCAN+rVV10.", "r²SCAN+rVV10": 8.4, "one-shot HSE06": 9.11, "HSE06": 9.15}, {"member": "8 layers", "note": "It isn't the lowest form, as even at the crystal's own lattice a film that we count as having left this phase lies 0.62 J/m² lower in r²SCAN+rVV10.", "r²SCAN+rVV10": 8.37, "one-shot HSE06": 9.08, "HSE06": 9.11}], "agreement": {"margin": 0.05, "all methods": {"on_each_member's_sign": {"agree": 3, "disagree": 0}, "on_each_pair's_order": {"agree": 1, "disagree": 0, "too_close_to_tell": 2}}, "one-shot HSE06 against r²SCAN+rVV10": {"on_each_member's_sign": {"agree": 3, "disagree": 0}, "on_each_pair's_order": {"agree": 1, "disagree": 0, "too_close_to_tell": 2}, "mean_difference": 0.71, "mean_absolute_difference_as_percent_of_the_mean_size": 8.4, "mean_absolute_difference_in_changes_between_members_as_percent_of_their_mean_size": null}, "HSE06 against r²SCAN+rVV10": {"on_each_member's_sign": {"agree": 3, "disagree": 0}, "on_each_pair's_order": {"agree": 1, "disagree": 0, "too_close_to_tell": 2}, "mean_difference": 0.747, "mean_absolute_difference_as_percent_of_the_mean_size": 8.9, "mean_absolute_difference_in_changes_between_members_as_percent_of_their_mean_size": null}}}, {"quantity": "the mean strain of the free lattice, in per cent", "methods_and_checks": ["Single points, in VASP unless another code is named, on r²SCAN+rVV10 structures that the learned potential PET-MAD searched, at 0 K with static nuclei. One-shot HSE06 is HSE06's energy and levels on r²SCAN+rVV10's orbitals, without self-consistency. It hasn't been checked against measurements. A search with twice the effort, from another seed, found a lower form, by over 0.02 J/m², in 0 of 40 bare films that keep their phase. The largest gain was 0.00 J/m², or 0% of their mean surface energy. The records give the forms so found, but a film with no such start may have missed as much."], "members": [{"member": "2 layers", "note": "It has left its phase, as it was cut.", "r²SCAN+rVV10": -0.76}, {"member": "4 layers", "note": "It keeps its phase only while its symmetry is held. It isn't the lowest form, as even at the crystal's own lattice a film that we count as having left this phase lies 0.75 J/m² lower in r²SCAN+rVV10.", "r²SCAN+rVV10": -1.97}, {"member": "6 layers", "note": "It isn't the lowest form, as even at the crystal's own lattice a film that we count as having left this phase lies 0.61 J/m² lower in r²SCAN+rVV10.", "r²SCAN+rVV10": -1.54}, {"member": "8 layers", "note": "It isn't the lowest form, as even at the crystal's own lattice a film that we count as having left this phase lies 0.62 J/m² lower in r²SCAN+rVV10.", "r²SCAN+rVV10": -1.29}]}]}